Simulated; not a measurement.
{"formula": "Eu2Re6S11", "space_group": "R-3c", "property": "effective masses", "method": {"name": "r²SCAN without spin–orbit coupling or phonons, as the bare bands' conductivity masses, averaged over each edge's carriers at 300 K", "program": "The DFT code and BoltzTraP2 26.3.1"}, "notes": ["A carrier's mass is the harmonic mean over directions.", "The distance to the next band is the least at one k-point, among the states within 0.1 eV of the edge.", "A density-of-states mass is that of one band with both spins which would hold as many carriers.", "Spin–orbit coupling on its heavy atoms can change the masses markedly.", "The moments are held in their order, which a real crystal may have lost at 300 K. Another order, even of nearly the same energy, can halve or double a heavy mass.", "Values are capped at 50 mₑ. A heavier mass is only rough, and the interpolation's noise can make it far too light.", "r²SCAN puts europium's filled 4f states too high, so the holes here may be theirs where a real crystal's aren't.", "Coordinates of k are in the reciprocal axes of the conventional cell.", "The remaining notes are on the crystal's structure and ground state.", "r²SCAN can make the volume of a compound of divalent Eu 5% too small.", "r²SCAN puts europium's filled 4f states too high, so the real gap may be much wider than r²SCAN's.", "With spin–orbit coupling a gap in r²SCAN is usually too narrow, so it needn't be nearer the real one than the gap without.", "r²SCAN can choose the wrong magnetic order, or give one to a crystal that really has none."], "caution": "Some of these results are doubtful; see the notes after them.", "structure": {"cell": {"a": 9.068, "c": 31.553}, "sites": [["Eu", "12c", 0, 0, 0.1899], ["Re", "36f", 0.0288, 0.178, 0.4658], ["S", "12c", 0, 0, 0.0927], ["S", "18e", 0.7485, 0, 0.25], ["S", "36f", 0.0024, 0.3891, 0.1968]], "relaxed_in": "r²SCAN", "starting_structure": "a measured one from the Crystallography Open Database"}, "values": {"electron_mass_mₑ": 4.0, "electron_masses_by_direction_mₑ": {"in the ab plane": 4.2, "along c": 3.7}, "electron_density_of_states_mass_mₑ": 5.7, "effective_density_of_conduction_states_at_300_K_per_cm3": 3.4e+20, "conduction_bottom_at": "near k = (0.47, 0, 0.28)", "distance_to_the_next_conduction_band_of_its_spin_eV": 0.0, "distance_to_the_conduction_bottom_of_the_other_spin_eV": 0.06, "hole_mass_mₑ": "over 50", "hole_masses_by_direction_mₑ": {"in the ab plane": "over 50", "along c": "over 50"}, "hole_density_of_states_mass_mₑ": 22, "effective_density_of_valence_states_at_300_K_per_cm3": 2.6e+21, "valence_top_at": "zone-boundary point k = (0, 0.5, 1)", "distance_to_the_next_valence_band_of_its_spin_eV": 0.0, "distance_to_the_valence_top_of_the_other_spin_eV": 0.83}, "ground_state": {"method": "r²SCAN", "program": "dft", "energy_above_hull_meV_per_atom": 0, "magnetic_order": "ferromagnetic", "kind_of_order_is_decided_in_this_method": false}, "notes_on_the_results": {"notes": ["Holes, whose edge lies at the zone-boundary point k = (0, 0.5, 1): 130 mₑ in the ab plane and 96 along c, with a harmonic mean of 110. Their density-of-states mass, that of one band with both spins which would hold as many carriers as all their valleys do, is 22.0 mₑ. At the edge's own wavevector, the next band of its spin lies 0.04 eV lower. Among the states within 0.1 eV of the edge, that vertical distance falls to zero. The other spin's edge lies about 0.83 eV lower.", "HSE06 puts the valence top at Γ, so the holes' masses may differ from these.", "The gap of these bands, 0.75 eV, is well under HSE06's, 2.03, so their edges may be other states than the real ones, or have other shapes.", "The remaining notes are on the crystal's structure and ground state.", "The magnetic order is undecided, since the lowest states are too close to rank with confidence.", "The ground state's band edges weren't searched for again with spin–orbit coupling, so its gap with that may be too wide."], "on_the_method": {"known_error": "We have no test on magnets or on bands as narrow as its electrons' and holes', whose masses depend strongly on the functional, and whose real carriers often hop as small polarons."}}, "run_times": {"this_property": ["r²SCAN single point with band energies, 9 runs (38 atoms, 4×4×4 k-mesh, spin-polarised): from 29 s (bands at 1 k-point) to 3.8 min (bands at 260 k-points) on 16 vCPUs (AMD EPYC), summing to 21 min.", "BoltzTraP2, band interpolation and Boltzmann transport (38 atoms, 52 bands, 372 irreducible k-points): 36 s on 4 vCPUs (AMD EPYC).", "Together these used 5.6 vCPU-hours."]}}